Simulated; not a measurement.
{"formula": "KHgInF6", "space_group": "P-31c", "property": "refractive index and optical absorption", "method": {"name": "r²SCAN by independent particles, moved to HSE06's gap, without excitons, local fields, phonons or spin–orbit coupling", "program": "dft", "known_error": "In our tests on 54 crystals with direct gaps over 1.2 eV, it missed the refractive index measured below the gap by 3% on average, while Abbe numbers were about a quarter too high, and absorption near the edge was often only half the measured."}, "notes": ["If p, d or f levels of Hg form a band edge, spin–orbit coupling mixes them, which can brighten a weak or forbidden transition, though not one that parity forbids, and can shrink the spread between polarisations.", "The onsets rest on HSE06's gap, which is too narrow in such halides, and leave out excitons, which lower a real edge and so take back part of that error. In our tests on five, that gap lay from 1.5 eV under the measured edge of absorption to 0.3 above it.", "The remaining notes are on the crystal's structure and ground state.", "The gap of a halide in r²SCAN is typically 25 to 35% too narrow, by our tests.", "With spin–orbit coupling a gap in r²SCAN is usually too narrow, so it needn't be nearer the real one than the gap without."], "caution": "Some of these results are doubtful; see the notes after them.", "structure": {"cell": {"a": 5.932, "c": 10.663}, "sites": [["K", "2b", 0, 0, 0], ["Hg", "2c", "1/3", "2/3", 0.25], ["In", "2d", "2/3", "1/3", 0.25], ["F", "12i", 0.0287, 0.3817, 0.6437]], "relaxed_in": "r²SCAN", "starting_structure": "a calculated one from the Alexandria database"}, "values": {"refractive_index_at_long_wavelengths": 1.47, "electronic_permittivity": 2.16, "refractive_index_at_589_nm": 1.48, "refractive_index_at_589_nm_by_polarisation": {"across c": 1.5, "along c": 1.46}, "birefringence_at_long_wavelengths": 0.035, "birefringence_at_589_nm": 0.037, "abbe_number": 55, "onset_of_direct_absorption_at_1_per_μm_eV": 5.66, "onset_above_band_gap_eV": 0.71, "onset_of_direct_absorption_at_10_per_μm_eV": 6.56, "direct_absorption_at_589_nm_per_μm": 0, "efficiency_of_an_ideal_solar_cell_0.5_μm_thick_by_direct_absorption_percent": 0.0}, "ground_state": {"method": "r²SCAN", "program": "dft", "energy_above_hull_meV_per_atom": 38, "magnetic_order": "none"}, "notes_on_the_results": {"notes": ["Every transition is moved up by 1.38 eV, which makes the least direct gap 4.97 eV, as in HSE06. That is also its band gap, to within 0.02 eV.", "The transition across r²SCAN's least direct gap, at Γ, is weak: its Kane energy 2|p|²/m is 0.03 eV, as a mean over polarisations (0.05 across c and 0.00 along c). That is summed over the 2 transitions within about 0.03 eV of the lowest. The first transition at that point whose mean Kane energy is 1 eV or more lies 1.31 eV higher.", "Direct absorption that is under 1 per μm, but can still matter in a thick piece, begins at the least direct gap of 4.97 eV.", "Some polarisation reaches 1 per μm at 5.51 eV, and at 6.16 eV all of them do, a spread of 0.65 eV. By axis, it is first reached at 5.51 eV across c and 6.16 eV along c.", "Up to 12 eV, the mean ε₂, smoothed by 0.1 eV, has peaks of 1.6 at 7.3 eV, 1.2 at 8.4 eV and 1.3 at 11.0 eV.", "Spin–orbit coupling, which is left out, narrows the least direct gap by 0.15 eV, and may move the onsets by as much."]}, "run_times": {"this_property": ["HSE06 single point with band energies (18 atoms, 32 k-points, bands at 1 k-point): 22 s on 16 vCPUs (AMD EPYC).", "r²SCAN single point with independent-particle optics (18 atoms, 75 k-points, 149 bands, k·p interpolation between the k-points): 1.7 min on 4 vCPUs (Intel Xeon).", "r²SCAN single point with independent-particle optics (18 atoms, 75 k-points, 1 k-point for the optics, 35 empty bands): 30 s on 4 vCPUs (Intel Xeon).", "Together these used 15 vCPU-minutes."]}}